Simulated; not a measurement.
{"formula": "TiNiPt2", "space_group": "I4/mmm", "property": "optical response and colour of a metal", "method": {"name": "r²SCAN", "program": "dft", "known_error": "In our tests on 21 metals, its reflectance near 633 nm missed the measured one by 4 percentage points in the median, but by 19 to 28 in copper, TiN and AuAl₂, and in an earlier test by 38 in VN."}, "notes": ["The spectrum is that of independent particles, without local fields or spin–orbit coupling. The free electrons' damping isn't calculated, but taken as 0.1 eV. The transitions between bands are smeared by 0.1 eV, and their lifetimes, which would smooth peaks and dips, are left out.", "A reflectance is a flat surface's at normal incidence, and the colour is that of its mirror reflection in daylight. They and ε are means over polarisations. The film is free-standing and has that mean ε, and the sunlight is AM1.5G. The sphere is far smaller than the wavelength, and a value for a range is a mean over photon energy. The dip is the lowest clear local minimum from 390 to 750 nm, and its place is only rough.", "The lowest plasmon is taken as the first energy at which ε₁ rises through zero with an ε₂ under 2, or under 5 if that zero is sharp. The strongest peak of energy loss can lie far higher. Over 8 eV ε₁ often grazes zero, so the plasmon can be many eV wide, and another zero could have counted. Its energy hasn't been tested against measurement."], "values": {"unscreened_plasma_energy_of_free_electrons_eV": 4.06, "least_unscreened_plasma_energy_over_polarisations_eV": 3.77, "polarisation_of_plasmon_and_onset": "along c", "lowest_plasmon_eV": 10.93, "interband_onset_eV": null, "reflectance_percent": {"450 nm": 70, "550 nm": 61, "633 nm": 56, "650 nm": 56}, "permittivity_at_633_nm": {"ε1": 22, "ε2": 32}, "dip_in_reflectance": {"wavelength_nm": 740, "reflectance_percent": 51}, "interband_ε2": {"0.5 eV": 52, "0.75 eV": 36, "1 eV": 31, "1.25 eV": 27, "1.5 eV": 24, "2 eV": 33, "3 eV": 27, "5 eV": 7.8}, "colour_CIELAB": {"L*": 82, "a*": 0, "b*": -7, "C*": 7}, "sunlight_absorbed_by_an_opaque_piece_percent": 40, "daylight_through_a_10_nm_film_percent": 9, "width_of_hyperbolic_range_eV": 0.0, "absorption_of_a_small_sphere_in_water_um2_per_um3": {"400 to 700 nm": 5.8, "700 to 1350 nm": 3.9}, "mean_interband_ε2_from_800_to_2500_nm": 33}, "structure": {"cell": {"a": 3.856, "c": 7.517}, "sites": [["Ti", "2a", 0, 0, 0], ["Ni", "2b", 0, 0, 0.5], ["Pt", "4d", 0, 0.5, 0.25]], "relaxed_in": "r²SCAN", "starting_structure": "a calculated one from the Alexandria database"}, "ground_state": {"method": "r²SCAN", "program": "dft", "energy_above_hull_meV_per_atom": 19, "magnetic_order": "none"}, "notes_on_the_results": {"notes": ["The free electrons' plasma energy is 4.06 eV (3.8 across c and 4.6 along c). The plasmon is given for light polarised along c, where the crystal conducts best. That polarisation's ε₁ first rises through zero at 1.18 eV, but with an ε₂ of 20 that is too damped to count as a plasmon. The lowest zero that is sharp, or has little loss, is the plasmon at 10.93 eV.", "Up to 8 eV, the mean ε₂ of the transitions between bands has a local peak of 47 at 2.6 eV. For light polarised along c, the ε₂ of the transitions between bands is already over 1 at 0.3 eV, the lowest energy that is looked at, so no onset is given. A clear window, in which it stays under 1 just above the plasmon, is looked for only where the plasmon lies under 5 eV.", "At 633 nm, depending on the polarisation, it reflects 58% across c and 52% along c, a contrast of 6 points.", "The absorption of a small sphere of it in water has no strong, clear peak between 0.5 and 5 eV, but rises to 69 μm² per μm³ by 5 eV. The sphere's plasmon needs ε₁ near −3.5 and a small ε₂.", "From 0.59 eV to 1.18 eV, ε₁ is negative for one polarisation and positive for another, and that is the widest of several such stretches. But to count as hyperbolic it has to be larger in size than ε₂ in both, and no such range is 0.05 eV wide. Within that stretch it comes nearest at 0.92 eV, where ε is 19 + 34i across c and −21 + 30i along c.", "The remaining notes are on the crystal's structure and ground state.", "The crystal lies 19 meV per atom above another structure of this formula, one from Alexandria in space group P4/mmm."]}, "run_times": {"this_property": ["r²SCAN single point with independent-particle optics (4 atoms, 1,024 k-points, 73 bands, k·p interpolation between the k-points): 42 s on 4 vCPUs (AMD EPYC)."]}}